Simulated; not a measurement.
{"formula": "BaCuSi3", "space_group": "I4mm", "property": "Bader charges", "method": {"name": "r²SCAN, with Bader's analysis of the density", "program": "our DFT code", "known_error": "In our tests on over 100 crystals, our DFT code's and VASP's mean charges of an element differed by 0.01 e in the median, and by about 0.3 e at most, in perchlorates, where our DFT code's match a calculation with all the electrons."}, "notes": ["Sites are numbered by element in the order of the structure's list, and are given only where an element's atoms differ by 0.05 e or more.", "A Bader charge is not an oxidation state: in a salt it's usually smaller, and in an alloy it also counts how the atoms share the space.", "Our own script averages the atoms' charges, and gives any maximum of the density on a bond between two like atoms of a non-metal or metalloid to those atoms.", "Electrons between the atoms, as in an electride, count as an atom's unless the density has a maximum there."], "values": {"mean_charges_e": {"Ba": 1.22, "Cu": -0.33, "Si": -0.3}, "charges_of_unlike_sites_e": {"Si1": -0.44, "Si2": -0.22}, "mean_basin_volumes_Å3": {"Ba": 23.4, "Cu": 15.9, "Si": 19.2}}, "structure": {"cell": {"a": 4.365, "c": 10.152}, "sites": [["Ba", "2a", 0, 0, 0], ["Cu", "2a", 0, 0, 0.3577], ["Si", "2a", 0, 0, 0.6201], ["Si", "4b", 0, 0.5, 0.2495]], "relaxed_in": "r²SCAN", "starting_structure": "a calculated one from the Alexandria database"}, "ground_state": {"method": "r²SCAN", "program": "our DFT code", "energy_above_hull_meV_per_atom": 75, "magnetic_order": "none"}, "run_times": {"this_property": ["Our DFT code, r²SCAN single point with Bader charges (5 atoms, 972 k-points): 16 s on 4 vCPUs (AMD EPYC)."]}}